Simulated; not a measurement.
{"formula": "Sr2InTaO6", "space_group": "C2/m", "property": "Seebeck coefficient against doping and temperature", "of": {"carriers": "electrons"}, "method": {"name": "Boltzmann equation at a constant relaxation time, on r²SCAN's bands with spin–orbit coupling", "program": "The DFT code and BoltzTraP2 26.3.1"}, "notes": ["BoltzTraP2 interpolated the bands from 300 k-points that symmetry leaves distinct, and misses further points near the edges by about 1 meV.", "Each mass is that of one parabolic band with as many electrons and the same conductivity or Seebeck coefficient.", "The values without an axis are for grains of all orientations side by side. In so low a symmetry the axes are the conductivity's principal ones, which are found anew at each doping and temperature.", "While one sign of carrier conducts, the coefficient depends on how the relaxation time changes with energy, and not on its length. The second set of values has scattering in proportion to the density of states, which in doped crystals missed measurements by more, nearly always falling short, and sometimes had the wrong sign.", "Doping only moves the Fermi level in the static crystal's bands, which is crude at 10²¹ per cm³. Phonon drag and polarons are left out, and whether the crystal can be so doped or so heated isn't calculated.", "The remaining notes are on the crystal's structure and ground state.", "In a wide-gap oxide of Ti, V, Nb, Ta, Mo or W, the gap in r²SCAN is typically 0 to 15% below the measured edge of absorption, by our tests."], "caution": "Some of these results are doubtful; see the notes after them.", "values": {"net_doping_per_cm3": [1e+18, 1e+19, 1e+20, 1e+21], "seebeck_coefficient_microvolt_per_K": {"300 K": [-442, -249, -91, -60], "600 K": [-548, -352, -176, -94], "900 K": [-649, -452, -265, -132]}, "seebeck_coefficient_with_scattering_by_density_of_states_microvolt_per_K": {"300 K": [-386, -197, -49, 69], "600 K": [-480, -284, -104, 33], "900 K": [-561, -364, -174, -13]}, "seebeck_coefficient_by_axis_microvolt_per_K": {"best conducting": {"300 K": [-444, -251, -93, -64], "600 K": [-552, -356, -180, -97], "900 K": [-651, -454, -268, -133]}, "second": {"300 K": [-442, -249, -91, -74], "600 K": [-552, -357, -183, -111], "900 K": [-660, -464, -278, -149]}, "third": {"300 K": [-440, -246, -87, -32], "600 K": [-539, -343, -164, -62], "900 K": [-630, -433, -245, -103]}}, "conductivity_over_relaxation_time_1e18_per_ohm_m_s": {"300 K": [0.039, 0.39, 3.4, 16], "600 K": [0.031, 0.3, 2.7, 13], "900 K": [0.018, 0.17, 1.6, 9.3]}, "conductivity_over_relaxation_time_by_axis_1e18_per_ohm_m_s": {"best conducting": {"300 K": [0.042, 0.42, 3.8, 19], "600 K": [0.034, 0.34, 3.0, 15], "900 K": [0.02, 0.2, 1.8, 11]}, "second": {"300 K": [0.039, 0.38, 3.4, 17], "600 K": [0.031, 0.3, 2.7, 14], "900 K": [0.018, 0.18, 1.7, 10]}, "third": {"300 K": [0.036, 0.36, 3.1, 11], "600 K": [0.028, 0.27, 2.3, 8.9], "900 K": [0.015, 0.15, 1.3, 6.6]}}, "fermi_level_above_the_conduction_band_bottom_eV": {"300 K": [-0.07, 0.0, 0.1, 0.3], "600 K": [-0.2, -0.08, 0.06, 0.25], "900 K": [-0.39, -0.21, -0.03, 0.18]}, "conductivity_mass_in_electron_masses": {"300 K": [0.72, 0.73, 0.82, 1.8], "600 K": [0.91, 0.92, 1.1, 2.2], "900 K": [1.6, 1.6, 1.8, 3.0]}, "seebeck_mass_in_electron_masses": {"300 K": [0.67, 0.67, 0.69, 2.0], "600 K": [0.76, 0.77, 0.84, 1.7], "900 K": [1.1, 1.1, 1.2, 1.7]}, "highest_power_factor_over_relaxation_time_1e10_W_per_m_K2_s": {"300 K": 5.7, "600 K": 11, "900 K": 16}, "doping_at_that_power_factor_per_cm3": {"300 K": 1e+21, "600 K": 1e+21, "900 K": 9e+20}, "seebeck_coefficient_at_that_power_factor_microvolt_per_K": {"300 K": -60, "600 K": -94, "900 K": -138}, "with_a_coefficient_of_at_least_100_microvolt_per_K": {"highest_power_factor_over_relaxation_time_1e10_W_per_m_K2_s": {"300 K": 3.1, "600 K": 10}, "doping_at_that_power_factor_per_cm3": {"300 K": 4e+19, "600 K": 7e+20}, "seebeck_coefficient_at_that_power_factor_microvolt_per_K": {"300 K": -138, "600 K": -100}}, "gap_of_these_bands_eV": 4.66}, "structure": {"cell": {"a": 9.923, "b": 5.746, "c": 5.785, "beta": 125.39}, "sites": [["Sr", "4i", 0.2495, 0, 0.7412], ["In", "2a", 0, 0, 0], ["Ta", "2d", 0, 0.5, 0.5], ["O", "4i", 0.261, 0, 0.1848], ["O", "8j", 0.0415, 0.2585, 0.3029]], "relaxed_in": "r²SCAN", "starting_structure": "a calculated one from the Materials Project"}, "ground_state": {"method": "r²SCAN", "program": "dft", "energy_above_hull_meV_per_atom": 0, "magnetic_order": "none"}, "notes_on_the_results": {"notes": ["The bands have a gap of 4.66 eV, against a gap of 4.68 eV without spin–orbit coupling.", "Within 0.3 eV of their bottom, the conduction bands have minima at the zone-boundary point k = (1, 0, 0) (one valley) and at the zone-boundary point k = (0.5, 0.5, −0.5) (2 valleys, 0.29 eV higher). Here k is in the reciprocal axes of the conventional cell. Valleys with a barrier of under 15 meV between them count as one.", "The highest power factor is sought among the dopings of 10¹⁷ to 10²¹ per cm³ that give the coefficient the carriers' own sign, and leave the Fermi level within 0.5 eV of the gap. At 300 and 600 K it is still rising at one of those limits. At 300 and 600 K its coefficient is under 100 μV/K in size, so the carriers' own conduction of heat would leave a poor thermoelectric."], "on_the_method": {"known_error": "In our only tests with gaps over 1 eV in r²SCAN, on three oxides and TiCoSb, whose gaps reach 2.2 eV, it fell short of all 14 measured coefficients, typically by a third."}}, "run_times": {"this_property": ["r²SCAN+SOC single point with band energies, 3 runs (10 atoms, 4×4×4 k-mesh): from 8 s (bands at 18 k-points) to 40 s (bands at 230 k-points) on 16 vCPUs (AMD EPYC), summing to 64 s.", "BoltzTraP2, band interpolation and Boltzmann transport (10 atoms, 13 bands, 300 irreducible k-points): 13 s on 4 vCPUs (AMD EPYC).", "BoltzTraP2, band interpolation and search for valleys (10 atoms, 13 bands, 300 irreducible k-points): 7 s on 4 vCPUs (AMD EPYC).", "Together these used 18 vCPU-minutes."]}}